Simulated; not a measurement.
{"formula": "MgPt5As", "space_group": "P4/mmm", "property": "phonon-limited electrical resistivity", "method": {"name": "Harmonic phonons and their coupling to the electrons by linear response in r²SCAN, without spin–orbit coupling, and then the Boltzmann equation, whose result our own script scales to the converged plasma energy", "program": "dft", "known_error": "In our tests it gave 0.35 to 1.6 times the measured resistivities of 37 compounds, and typically 0.85 times."}, "notes": ["The mesh of phonons stands for a supercell 12 Å wide. The electrons' smearing of 0.4 eV, with which the phonons were calculated, can hide a weak charge-density wave. For the sums over the Fermi surface, the phonons and their coupling were interpolated onto a much denser mesh.", "The resistivity that is given without an axis is the inverse of the conductivity's mean over directions, the mean free path is a mean too, and the plasma energy a root mean square.", "Spin–orbit coupling is left out, which may matter with Pt.", "In our tests on 20 superconductors, λ in r²SCAN was typically 1.5 times the value inferred from experiment."], "values": {"resistivity_300K_microohm_cm": 15, "resistivity_by_axis_300K_microohm_cm": {"a": 15, "c": 16}, "resistivity_rise_300K_percent_per_K": 0.35, "resistivity_77K_microohm_cm": 3.0, "resistivity_of_8nm_wire_along_best_of_three_axes_300K_microohm_cm": 34, "current_weighted_mean_free_path_300K_nm": 14, "drude_lifetime_300K_fs": 17, "electronic_thermal_conductivity_by_wiedemann_franz_300K_W_per_m_K": 48, "plasma_energy_eV": 4.3, "plasma_energy_by_axis_eV": {"a": 4.4, "c": 4.3}, "root_mean_square_fermi_speed_1e6_m_per_s": 0.54, "states_of_both_spins_at_fermi_level_per_eV_per_atom": 0.39, "electron_phonon_coupling_lambda": 0.24, "transport_electron_phonon_coupling": 0.25, "phonon_energy_below_which_half_of_the_transport_coupling_lies_meV": 11, "phonon_energy_below_which_half_of_the_resistivity_at_77K_lies_meV": 11}, "structure": {"cell": {"a": 3.948, "c": 7.126}, "sites": [["Mg", "1a", 0, 0, 0], ["Pt", "1c", 0.5, 0.5, 0], ["Pt", "4i", 0, 0.5, 0.2793], ["As", "1d", 0.5, 0.5, 0.5]], "relaxed_in": "r²SCAN", "starting_structure": "a calculated one from the Materials Project"}, "ground_state": {"method": "r²SCAN", "program": "dft", "energy_above_hull_meV_per_atom": 0, "magnetic_order": "none"}, "notes_on_the_results": {"notes": ["In μΩ cm, the resistivity is 1207 times the transport coupling, λ_tr, over the square of the plasma energy in eV, times 0.98 for how fully 300 K excites the phonons, and times 0.99 for the rest: the current favours the states that scatter least, and the bands change within kT of the Fermi level. The rise with temperature and the value at 77 K are by Ziman's formula, which at 77 K lay 10 to 80% above the full Boltzmann equation in our tests.", "The wire is a square one along a, the best of three directions at right angles, whose walls scatter every electron diffusely. Wires in other directions may differ: in our two tests on cubic metals, they gave up to 7% more in NiAl, and about twice as much in ReO₃.", "The mean free path isn't scaled to the converged plasma energy, and its convergence with the mesh for the Fermi surface wasn't checked. With an eighth of the points on the mesh for the Fermi surface, the resistivity comes out 2% higher, and changes by up to 3% along single directions, and the wire's differs by 4%. The full mesh's density of states is within 3% of the converged one. The phonons' own mesh wasn't refined. At q = (0.5, 0, 0), q = (0.5, 0, 0.5), q = (0.5, 0.5, 0) and q = (0.5, 0.5, 0.5) in the reciprocal axes of the cell that is given, where a distortion would double the primitive cell, the phonons are merely interpolated, so an instability there could be missed."]}, "run_times": {"this_property": ["r²SCAN single point, 2 runs (7 atoms): 7 s (96 k-points) and 12 s (810 k-points) on 4 vCPUs (AMD EPYC).", "r²SCAN relaxation (7 atoms, 384 k-points, 2 steps): 11 s on 4 vCPUs (AMD EPYC).", "r²SCAN DFPT electron–phonon coupling with its ground state, Boltzmann resistivity and Eliashberg equations (7 atoms, 486 k-points, 18-point q-mesh, 9,216-point fine k- and q-mesh): 38 min on 60 vCPUs (Intel Xeon).", "Together these used 38 vCPU-hours."]}}